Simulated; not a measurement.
{"formula": "BaCo2(PO4)2·H2O", "space_group": "C2", "property": "piezoelectric response", "method": {"name": "r²SCAN+U (U = 2.3 eV on Co), from the Berry phases and stresses of strained cells, the Born charges and the vibrations at Γ, at 0 K", "program": "dft", "known_error": "In our tests of r²SCAN on three crystals like wurtzite, d₃₃ was 2 to 20% from the measured one, and a soft crystal's coefficients, or those whose electrons' and atoms' parts largely cancel, can be much further off; none of those tests was on a magnet."}, "notes": ["The remaining notes are on the crystal's structure and ground state.", "In our tests on oxides, the gap in r²SCAN with a U missed measured ones by 0.5 eV on average, and was about as often too wide as too narrow.", "r²SCAN+U can choose the wrong magnetic order, or give one to a crystal that really has none."], "caution": "Some of these results are doubtful; see the notes after them.", "structure": {"cell": {"a": 9.245, "b": 4.891, "c": 8.328, "beta": 91.85}, "sites": [["Ba", "2a", 0, 0, 0], ["Co", "4c", 0.1675, 0.4405, 0.6475], ["H", "4c", 0.0592, 0.0552, 0.4339], ["P", "4c", 0.1544, 0.5079, 0.2613], ["O", "2b", 0, 0.1713, 0.5], ["O", "4c", 0.0058, 0.5589, 0.7908], ["O", "4c", 0.1794, 0.1986, 0.2546], ["O", "4c", 0.1829, 0.6327, 0.4319], ["O", "4c", 0.2444, 0.1678, 0.8466]], "relaxed_in": "r²SCAN+U (U = 2.3 eV on Co)", "starting_structure": "a calculated one from the Materials Project"}, "values": {"largest_longitudinal_e_C_per_m2": null, "largest_longitudinal_d_pC_per_N": null, "largest_shear_d_pC_per_N": null, "size_of_hydrostatic_d_pC_per_N": null, "largest_longitudinal_g_mV_m_per_N": null, "largest_thickness_coupling_k2_percent": null, "largest_shear_thickness_coupling_k2_percent": null, "largest_clamped_film_e31f_C_per_m2": null, "largest_harvesting_figure_GPa": null, "e_C_per_m2": null, "d_pC_per_N": null}, "ground_state": {"method": "r²SCAN+U", "program": "dft", "energy_above_hull_meV_per_atom": 6, "magnetic_order": "antiferromagnetic"}, "notes_on_the_results": {"notes": ["No reliable coefficients were found. A vibration at Γ is imaginary, at 183i cm⁻¹, so in r²SCAN+U the crystal would distort, unless zero-point motion or heat holds it. The response to a strain is given only at a minimum. That vibration's kinetic energy is 73% H and 15% O. Moving the atoms along the vibration at 183i cm⁻¹ would lower the space group to P1."]}, "run_times": {"this_property": ["r²SCAN+U finite-difference Γ-point phonons with their ground state (32 atoms, 24 k-points, spin-polarised): 28 min on 16 vCPUs (AMD EPYC 9R45).", "r²SCAN+U single point with Berry-phase polarisation, 27 runs (32 atoms, 75 k-points, spin-polarised): 1.7 to 15 min each on 4 vCPUs, summing to 2.1 h.", "r²SCAN+U single point with Berry-phase polarisation, 18 runs (32 atoms, 75 k-points, spin-polarised): 36 to 92 s each on 16 vCPUs, summing to 19 min.", "r²SCAN+U single point with Berry-phase polarisation, 4 runs (32 atoms, 75 k-points, spin-polarised): 5 s each on one H100 GPU, summing to 21 s.", "HSE06 single point (32 atoms, 9 k-points, spin-polarised): 4.5 min on 16 vCPUs (Intel Xeon).", "HSE06 DFPT permittivity and Born charges with their ground state (32 atoms, 9 k-points, further k-points of its own for the field's response, spin-polarised): 3.2 min on 32 vCPUs (AMD EPYC).", "Together these used 24 vCPU-hours and 21 s of an H100."]}}